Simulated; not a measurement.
{"formula": "In6S7", "space_group": "P2_1/m", "property": "point defect", "of": {"defect": "P on S's site", "site": ["S", "2e", 0.2381, 0.25, 0.2286]}, "method": {"name": "r²SCAN supercell at one k-point, searched from several starting structures in PBEsol, corrected for its size, and set against HSE06's band edges", "program": "VASP 6.6.1, with our DFT code for the band edges and the permittivity, and pydefect 0.10.1 for the correction", "known_error": "Twenty-four acceptors' levels were 0.26 eV from measured ones on average, and mostly too deep; formation energies were 0.5 eV off for Schottky and Frenkel pairs, nearly all in halides, and a like calculation of neutral oxygen vacancies was 0.8 eV off."}, "notes": ["Only the nearest neighbours are listed, so longer bonds may be left out."], "caution": "Some of these results are doubtful; see the notes after them.", "values": {"host_band_gap_eV": 0.81, "stable_charges": [3, -1], "further_charges_may_be_stable": true, "transition_levels": [{"charges": "+3/-1", "above_valence_band_eV": null, "below_conduction_band_eV": null}], "formation_energy_with_fermi_level_at_valence_band_top_eV": {"+3": 0.05, "+2": 0.38, "+1": 1.12, "0": 0.81, "-1": 0.99}, "formation_energy_with_fermi_level_in_mid_gap_eV": 0.59, "growth_for_these_energies": {"favours_the_defect": "most", "chemical_potentials_from_elements_at_0_K_eV": {"P": -0.35, "S": -1.01}, "in_equilibrium_with": ["the phases into which the crystal would decompose, in its place", "solid In₂S₃ from the Materials Project", "solid InP from the Materials Project"]}, "capture_of_a_carrier": {"charge_before": 0, "captures": "electron", "zero_phonon_line_eV": 0.63, "relaxation_energy_eV": 0.27, "mean_phonon_energy_meV": 24, "huang_rhys_factor": 11.0, "classical_barrier_to_nonradiative_capture_eV": 0.12, "emission_peak_if_radiative_eV": 0.36, "emission_width_at_300_K_eV": 0.29}}, "structure": {"cell": {"a": 9.168, "b": 3.906, "c": 17.39, "beta": 101.98}, "sites": [["In", "2e", 0.0239, 0.25, 0.1035], ["In", "2e", 0.0711, 0.25, 0.6238], ["In", "2e", 0.327, 0.25, 0.9689], ["In", "2e", 0.4719, 0.25, 0.7768], ["In", "2e", 0.6442, 0.25, 0.4531], ["In", "2e", 0.8172, 0.25, 0.6875], ["S", "2e", 0.1163, 0.25, 0.8485], ["S", "2e", 0.1671, 0.25, 0.4971], ["S", "2e", 0.2381, 0.25, 0.2286], ["S", "2e", 0.537, 0.25, 0.0894], ["S", "2e", 0.5583, 0.25, 0.5898], ["S", "2e", 0.7511, 0.25, 0.324], ["S", "2e", 0.8313, 0.25, 0.9675]], "relaxed_in": "r²SCAN", "starting_structure": "a measured one from the Crystallography Open Database"}, "ground_state": {"method": "r²SCAN", "program": "our DFT code", "energy_above_hull_meV_per_atom": 23, "magnetic_order": "none"}, "notes_on_the_results": {"notes": ["Charges from +3 to −1 were calculated, in a supercell of 78 atoms whose images lie 10.0 Å apart. There, at one mean-value k-point, away from Γ, VASP relaxed 17 defect structures with PBEsol, and then, with r²SCAN, the best at each charge that the defect held. A relaxation stops, often at its first step in the second functional, once it is predicted to gain under 4 meV more in the first or 8 meV in the second, and that gain is counted. One that runs out of steps may have up to 50 meV left. The size correction (after Kumagai and Oba) uses a static permittivity of 20 to 69 by axis, from our DFT code's perturbation theory with r²SCAN. That functional gives this crystal a direct gap of only 0.46 eV, so the permittivity is a rough one, from a coarse k-mesh that avoids the points of high symmetry. Of three sites it is on the one that is lowest at a charge of −1, by 0.03 and 0.07 eV in PBEsol. Its other charges were started only there, and on another site its levels may differ. Of the seven sites that S has, only three were calculated.", "Aligned by the mean electrostatic potential, HSE06's valence-band top lies 0.22 eV below r²SCAN's, and its conduction-band bottom 0.12 eV above r²SCAN's, whose gap is 0.46 eV with the supercell's settings. Unless it is said below, a deep level stays put while those edges move, so its depth changes by that edge's shift.", "It isn't clear whether one of its orbitals shifts with a band edge from r²SCAN to HSE06, which leaves its donor level and its acceptor level unsettled.", "At a charge of −1, it has 3 In at 2.55 Å, where S had 3 In at 2.55 to 2.61 Å. At a charge of +3, it has 4 In at 2.54 to 2.87 Å, where S had 3 In at 2.55 to 2.61 Å, and lies 0.3 Å off the site, and one In atom has moved 1.2 Å towards the defect's site.", "These energies put the crystal 23 meV per atom above its competing phases of other formulas, which is within the functional's error, so it is taken as level with them, which narrows the chemical potentials' range or fixes them.", "At a charge of 0 the defect can capture an electron from the conduction-band bottom, which frees 0.63 eV. The atoms then move, by 4.8 amu^½ Å in mass-weighted distance, and give 0.27 eV to phonons, so the emission peaks at 0.36 eV. Of that relaxation, 0.12 eV is the correction for the cell's size, mostly for the ions' polarisation beyond it. The motion and its forces are only those within the cell. By the forces that set off that motion, the phonons' mean energy is 24 meV, and so the Huang–Rhys factor is 11. That makes the band 0.19 eV wide at half its height in the cold, and 0.29 eV at 300 K. The two states' parabolas cross 0.12 eV up, which is the classical barrier to capture without light. Any error in HSE06's gap passes into these energies. This capture is at the level (0/−1), 0.18 eV above the valence-band top and 0.63 eV below the conduction-band bottom. That isn't among the levels above, since the state at a charge of 0 misses being stable by 0.05 eV where it comes nearest. In that state, with one unpaired electron and 46% of the atoms' spin on two In and one P, it has 5 In at 2.56 to 3.09 Å, where S had 3 In at 2.55 to 2.61 Å. Stiff modes rule the phonons' mean energy, so the Huang–Rhys factor is a lower bound. In our tests in GaN, this method's emission peaks were 0.15 to 0.9 eV too low.", "These numbers aren't settled, and are only for information. Counted from the valence-band top, the runs put the level (+3/−1) at 0.23 eV.", "The remaining notes are on the crystal's structure and ground state.", "In r²SCAN, a gap as narrow as this crystal's is often half the real one, or less."]}, "run_times": {"this_property": ["Our DFT code, r²SCAN single point (26 atoms, 16 k-points): 12 s on 4 vCPUs (AMD EPYC).", "Our DFT code, r²SCAN single point (26 atoms, 72 k-points): 11 s on 16 vCPUs (AMD EPYC).", "Our DFT code, HSE06 single point with band energies (26 atoms, 30 k-points, bands at 2 k-points): 4.8 min on 32 vCPUs (AMD EPYC).", "Our DFT code, r²SCAN single point with band energies (26 atoms, 42 k-points, bands at 4 k-points): 11 s on 16 vCPUs (AMD EPYC).", "Our DFT code, r²SCAN DFPT permittivity and Born charges with their ground state (26 atoms, 18 k-points): 5.8 min on 16 vCPUs (AMD EPYC).", "Our DFT code, r²SCAN DFPT Γ-point phonons with their ground state (26 atoms, 18 k-points): 45 min on 16 vCPUs (AMD EPYC).", "pydefect, finite-size charge corrections, 21 runs: 2 to 4 s each on 4 vCPUs, summing to 62 s.", "Its runs, timed or not, include those on the perfect crystal, and any on an element, but not those behind its hull of competing phases."]}}